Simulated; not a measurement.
{"formula": "La2ZnPtO6", "space_group": "P2_1/c", "property": "point defect", "of": {"defect": "Al on Zn's site"}, "method": {"name": "HSE06 supercell at one k-point, with the atoms held where r²SCAN left them after a search in PBEsol, and corrected for its size", "program": "VASP 6.6.1, with our DFT code for the band gap and the permittivities, and pydefect 0.10.1 for the correction", "known_error": "Twenty donors' levels were 0.13 eV from measured ones on average, but the eight deeper than 0.1 eV were 0.3 off and the worst 1.2."}, "notes": ["Charges from +1 to −1 were calculated, in a supercell of 80 atoms whose images lie 11.2 Å apart. There, at one mean-value k-point, away from Γ, VASP relaxed eleven defect structures with PBEsol, and then, with r²SCAN, the best at each charge that the defect held. A relaxation stops, often at its first step in the second functional, once it is predicted to gain under 4 meV more in the first or 8 meV in the second, and that gain is counted. One that runs out of steps may have up to 50 meV left. The size correction (after Kumagai and Oba) uses a static permittivity of 20 to 21 by axis.", "Only the nearest neighbours are listed, so longer bonds may be left out.", "The remaining notes are on the crystal's structure and ground state.", "The gap of an oxide of Zn, Cd, In or tetravalent Sn in r²SCAN is often half the real one."], "caution": "Some of these results are doubtful; see the notes after them.", "structure": {"cell": {"a": 5.591, "b": 5.7, "c": 9.703, "beta": 125.19}, "sites": [["La", "4e", 0.2607, 0.0494, 0.7495], ["Zn", "2a", 0, 0, 0], ["Pt", "2d", 0.5, 0, 0.5], ["O", "4e", 0.1648, 0.0213, 0.2525], ["O", "4e", 0.2553, 0.7037, 0.0464], ["O", "4e", 0.3462, 0.2106, 0.0475]], "relaxed_in": "r²SCAN", "starting_structure": "a calculated one from the Open Quantum Materials Database"}, "values": {"host_band_gap_eV": 3.35, "stable_charges": [1, 0, -1], "transition_levels": [{"charges": "+1/0", "above_valence_band_eV": 2.45, "below_conduction_band_eV": 0.9}, {"charges": "0/-1", "above_valence_band_eV": 2.59, "below_conduction_band_eV": 0.75}]}, "ground_state": {"method": "r²SCAN", "program": "our DFT code", "energy_above_hull_meV_per_atom": 0, "magnetic_order": "none"}, "notes_on_the_results": {"notes": ["VASP then ran HSE06 on four of the defect's structures and on the perfect cell, with the atoms held. Those are the states that were stable in r²SCAN or might become so, and the hybrid hasn't tested any other charge. The valence-band top is the perfect cell's highest level, moved by r²SCAN's step from its k-point to the true top, and the gap of 3.3 eV is HSE06's by our DFT code. These values leave out spin–orbit coupling, which narrows the ground state's gap by 0.10 eV.", "As the Fermi level rises through the gap, the defect's charge goes from +1 to 0, then −1. (+1/0) lies 2.45 eV above the valence-band top and 0.90 eV below the conduction-band bottom. (0/−1) lies 2.59 eV above the valence-band top and 0.75 eV below the conduction-band bottom.", "Counting from the valence-band top, the study from r²SCAN's energies, in the same gap, has (+1/0) at 2.47 eV; (0/−1) unsettled at 2.76 eV. That study's energy at a charge of 0 isn't plain r²SCAN's, whose self-interaction tends to spread a carrier. The trapped electron's energy is taken from its orbital, as calculated in the same structure without that carrier.", "At a charge of +1, it has 6 O at 1.94 to 1.96 Å, where Zn had 6 O at 2.07 to 2.09 Å. At a charge of 0, with one unpaired electron and 61% of the atoms' spin on one Pt, it has 6 O at 1.84 to 1.98 Å, where Zn had 6 O at 2.07 to 2.09 Å. At a charge of −1, it has 6 O at 1.76 to 2.02 Å, where Zn had 6 O at 2.07 to 2.09 Å.", "With self-interaction taken out, the study in r²SCAN traps an electron 0.88 eV from the conduction-band bottom, at a charge of 0. Methods can differ by half an eV or more on such a carrier, even on one structure.", "At a charge of −1 the extra electrons spread widely from each of the search's usual starting structures that settled in PBEsol, whose conduction band lies too low. So four distorted starting structures were relaxed again at a k-point where that band lies 0.17 eV higher. The lowest structure that kept those electrons localised was relaxed in r²SCAN at the usual k-point, and kept them there too.", "The charge 0 is stable by only 0.07 eV, which is within this method's error, so it may not be stable at all. In the study in r²SCAN, the last electron at a charge of −1 is bound hardly more deeply, if at all, than one that traps itself in the perfect crystal, which gains 0.44 eV with its self-interaction avoided. So it may belong or pass to the host, and that charge may not be stable. In such a compound of Pt, HSE06's gap may be too wide as well as too narrow, and the levels' depths err with it."]}, "run_times": {"this_property": ["Our DFT code, r²SCAN single point (20 atoms, 36 k-points): 14 s on 4 vCPUs (AMD EPYC).", "Our DFT code, HSE06 single point (20 atoms, 32 k-points): 90 s on 16 vCPUs (AMD EPYC).", "Our DFT code, r²SCAN single point with band energies (20 atoms, 72 k-points, bands at 4 k-points): 20 s on 4 vCPUs (AMD EPYC).", "Our DFT code, r²SCAN DFPT Γ-point phonons, permittivity and Born charges with their ground state (20 atoms, 75 k-points, further k-points of its own for the field's response): 84 s on 16 vCPUs (AMD EPYC).", "pydefect, finite-size charge corrections, 18 runs: 2 to 4 s each on 4 vCPUs, summing to 50 s.", "Its runs, timed or not, include those on the perfect crystal, and the semilocal search for the defect's structures."]}}